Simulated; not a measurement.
{"formula": "SrCd2CoF8", "space_group": "P2/m", "property": "orbital make-up of the electronic states", "method": {"name": "r²SCAN+U (U = 2.3 eV on Co), with Löwdin's projections of the states", "program": "our DFT code", "known_error": "In our tests on eleven compounds of Cr to Ni, VASP's U, which acts on other orbitals than our DFT code's, gave the d states 1 to 9 points more of the valence edge, in one made the lowest empty state another band's, and moved the d states' centre up by up to 0.4 eV and the anion's p down by up to 0.6 in the five where those were compared, while another choice of orbitals often changes a share by 10 to 60% of itself."}, "notes": ["Our DFT code projects the states on free atoms' orbitals, made orthogonal by Löwdin's method, and our own script averages over energy, so counts and shares are approximate.", "A shell's centre is the mean energy of the middle 80% of its filled states, over all its element's atoms, and its marks are the means around their 10% and 90% points. Its count includes its share of the bonds, so a formally empty shell has one too.", "What a shell has below the lowest energy that is counted, as in the 2s bands of N, O and F, is left out, so its count can be short.", "In our tests against measurement (in arXiv:1505.05245 and arXiv:2007.11150), r²SCAN put the d states of Zn and Cd 1.6 to 3.2 eV too high.", "Energies are from the valence-band top, and states are counted down to −12 eV, or −17 for Cd 4d. A shell may have gaps between its marks, so its centre is a mean and needn't be a level. Weight in a distant band can pull a mark far out, and the centre too.", "The U lowers the filled states of the shell that it acts on and raises the empty ones, so these figures depend on its size.", "The shares of the highest filled and the lowest empty state are means over any states that are degenerate with them. Those within 0.3 eV can differ, since a flatter band nearby can outweigh that state.", "The empty d shell of Sr is projected on for the shares, and not for the counts.", "The d shell of Sr is wide enough to take in part of the neighbours' states, so its weight in the filled states can be too high.", "The remaining notes are on the crystal's structure and ground state.", "In our tests on five chlorides and bromides, the gap in r²SCAN with a U was up to 1.5 eV too narrow. We have tested no fluoride, whose gap may be several eV too narrow.", "r²SCAN+U can choose the wrong magnetic order, or give one to a crystal that really has none."], "caution": "Some of these results are doubtful; see the notes after them.", "values": {"filled_shells": {"Cd 4d": {"electrons_per_atom": 10.0, "centre_eV": -5.89, "lower_mark_eV": -6.4, "upper_mark_eV": -3.6}, "Co 3d": {"electrons_per_atom": 7.1, "centre_eV": -1.91, "lower_mark_eV": -4.4, "upper_mark_eV": -0.1}, "F 2p": {"electrons_per_atom": 5.8, "centre_eV": -2.81, "lower_mark_eV": -4.8, "upper_mark_eV": -1.4}}, "shares_within_0.3_eV_of_the_valence_band_top_percent": {"Co 3d": 90, "F 2p": 9, "the rest": 1}, "shares_within_0.3_eV_of_the_conduction_band_bottom_percent": {"F 2p": 5, "the rest": 94}, "shares_of_the_highest_filled_state_percent": {"Co 3d": 88, "F 2p": 11}, "shares_of_the_lowest_empty_state_percent": {"F 2p": 3, "the rest": 97}}, "structure": {"cell": {"a": 3.889, "b": 7.501, "c": 5.389, "beta": 91.51}, "sites": [["Sr", "1a", 0, 0, 0], ["Cd", "2l", 0.5, 0.2651, 0.5], ["Co", "1b", 0, 0.5, 0], ["F", "2m", 0.495, 0, 0.7328], ["F", "2n", 0.48, 0.5, 0.2306], ["F", "4o", 0.0117, 0.2761, 0.752]], "relaxed_in": "r²SCAN+U (U = 2.3 eV on Co)", "starting_structure": "a calculated one from the Alexandria database"}, "ground_state": {"method": "r²SCAN+U", "program": "our DFT code", "energy_above_hull_meV_per_atom": 50, "magnetic_order": "antiferromagnetic"}, "notes_on_the_results": {"notes": ["The rest of the states lies in shells that aren't named, such as most elements' outer s, or in no orbital, as between the atoms. At the conduction-band bottom it is so large that the named shells are a poor description. Most metals' empty p shells aren't projected on, so their neighbours' counts and shares take in part of that weight.", "The remaining notes are on the crystal's structure and ground state.", "The electrons with a U may settle in several states, and this is the lowest that a search found in this cell."]}, "run_times": {"this_property": ["Our DFT code, r²SCAN+U single point with density of states, 2 runs (24 atoms, 5×5×5 k-mesh, 10×10×10 k-mesh for the density of states, spin-polarised): 7.7 to 11 min each on 16 vCPUs (Intel Xeon).", "Of these, the runs added for the analysis of the shells (methods run: r²SCAN+U) used 2.1 vCPU-hours.", "Of these, the runs added for the analysis of the band edges (methods run: r²SCAN+U) used 3.0 vCPU-hours.", "A calculation may also rest on runs that weren't added for it."]}}